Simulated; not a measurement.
{"formula": "Na3Cr2TiS6", "space_group": "C2/m", "property": "effective masses", "method": {"name": "r²SCAN without spin–orbit coupling or phonons, as the bare bands' conductivity masses, averaged over each edge's carriers at 300 K", "program": "The DFT code and BoltzTraP2 26.3.1", "known_error": "We have no test on magnets or on bands as narrow as its holes', whose masses depend strongly on the functional, and whose real carriers often hop as small polarons."}, "notes": ["A carrier's mass is the harmonic mean over directions.", "The distance to the next band is the least at one k-point, among the states within 0.1 eV of the edge.", "The moments are held in their order, which a real crystal may have lost at 300 K. Another order, even of nearly the same energy, can halve or double a heavy mass.", "Values are capped at 50 mₑ. A heavier mass is only rough, and the interpolation's noise can make it far too light.", "The remaining notes are on the crystal's structure and ground state.", "r²SCAN can choose the wrong magnetic order, or give one to a crystal that really has none."], "caution": "Some of these results are doubtful; see the notes after them.", "values": {"electron_mass_mₑ": 1.9, "electron_masses_by_direction_mₑ": {"along a": 0.85, "along b": 2.4, "normal to the ab plane": "over 50"}, "electron_density_of_states_mass_mₑ": 6.9, "effective_density_of_conduction_states_at_300_K_per_cm3": 4.6e+20, "distance_to_the_next_conduction_band_of_its_spin_eV": 0.0, "hole_mass_mₑ": 7.7, "hole_masses_by_direction_mₑ": {"along b": 2.8, "at 3° from a": 45, "at 3° from the normal to the ab plane": "over 50"}, "hole_density_of_states_mass_mₑ": 14, "effective_density_of_valence_states_at_300_K_per_cm3": 1.3e+21, "distance_to_the_next_valence_band_of_its_spin_eV": 1.12}, "structure": {"cell": {"a": 6.204, "b": 10.771, "c": 6.825, "beta": 107.57}, "sites": [["Na", "2a", 0, 0, 0], ["Na", "4g", 0, 0.335, 0], ["Cr", "4h", 0, 0.1681, 0.5], ["Ti", "2d", 0, 0.5, 0.5], ["S", "4i", 0.2277, 0, 0.7039], ["S", "8j", 0.2396, 0.3289, 0.7053]], "relaxed_in": "r²SCAN", "starting_structure": "a calculated one from the Alexandria database"}, "ground_state": {"method": "r²SCAN", "program": "dft", "energy_above_hull_meV_per_atom": 17, "magnetic_order": "antiferromagnetic", "kind_of_order_is_decided_in_this_method": false}, "notes_on_the_results": {"notes": ["Electrons: 0.85 mₑ along a, 2.39 along b and 100 normal to the ab plane, with a harmonic mean of 1.88. Their density-of-states mass, with all bands and valleys, is 6.91 mₑ. At the edge's own wavevector, the next band of its spin lies 0.38 eV higher. Among the states within 0.1 eV of the edge, that vertical distance falls to zero.", "Holes: 2.76 mₑ along b, 44.7 at 3° from a and 250 at 3° from the normal to the ab plane, with a harmonic mean of 7.73. Their density-of-states mass, with all bands and valleys, is 13.8 mₑ. At the edge's own wavevector, the next band of its spin lies 1.29 eV lower. Among the states within 0.1 eV of the edge, that vertical distance falls to about 1.12 eV.", "The gap of these bands, 0.48 eV, is well under HSE06's, 2.05, but HSE06 can overstate the gaps of such compounds, so either may be the nearer.", "The real crystal may be a metal, without these band edges.", "The magnetic cell is twice as large as the crystal's primitive cell. That folds the bands, so the next band can be the same one, brought from another wavevector.", "The remaining notes are on the crystal's structure and ground state.", "The magnetic order is undecided, since the lowest states are too close to rank with confidence.", "The gap depends on the order: in r²SCAN and on the same k-points, another state, with a net moment of 5.0 μB per formula unit, has a gap that is 0.14 eV narrower.", "Without a U, the gap in r²SCAN of a compound with moments on an open d shell can be several times too narrow."]}, "run_times": {"this_property": ["r²SCAN single point with band energies, 6 runs (24 atoms, 96 k-points, spin-polarised): from 44 s (bands at 44 k-points) to 4.7 min (bands at 320 k-points) on 16 vCPUs, summing to 14 min.", "BoltzTraP2, band interpolation and Boltzmann transport (24 atoms, 10 bands, 559 irreducible k-points): 5 s on 4 vCPUs (AMD EPYC).", "Together these used 3.6 vCPU-hours."]}}